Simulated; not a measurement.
{"formula": "Y3TaO7", "space_group": "P-1", "property": "dielectric response", "method": {"name": "r²SCAN perturbation theory, at 0 K", "program": "dft", "known_error": "In our tests against measurements, in r²SCAN, electronic permittivities under 5, in transition metals' compounds, were typically 10% off (4 crystals), and static ones from 20 to 40 were 16% off (20, mostly measured at room temperature)."}, "notes": ["The indices and the reflectance, at normal incidence, hold well below the gap and above the vibrations, and the polarisability is by Clausius and Mossotti's relation. A single permittivity is a mean over directions, and the single index and the reflectance follow from the mean electronic permittivity. The principal indices are listed lowest first, and the birefringence is their spread.", "Tensors have x along a and y in the plane of a and b, and a Born tensor is that of the atom at its site's listed position, with a row for each direction of the field. An element's sites are numbered in the structure's order.", "The listed frequencies are harmonic, at Γ and transverse, with each degenerate set given once. Stability away from Γ wasn't calculated.", "The values leave out spin–orbit coupling.", "The remaining notes are on the crystal's structure and ground state.", "In a wide-gap oxide of Ti, V, Nb, Ta, Mo or W, the gap in r²SCAN is typically 0 to 15% below the measured edge of absorption, by our tests."], "values": {"static_permittivity": 25.7, "electronic_permittivity": 4.22, "ionic_permittivity": 21.5, "refractive_index": 2.05, "principal_refractive_indices": [2.023, 2.05, 2.086], "birefringence": 0.063, "reflectance_below_the_gap": 0.119, "electronic_polarisability_Å3_per_formula_unit": 18.0, "static_permittivity_tensor": [[18.8, 1.8, 0], [1.8, 31.9, -1.6], [0, -1.6, 26.4]], "electronic_permittivity_tensor": [[4.18, 0.12, -0.04], [0.12, 4.27, 0], [-0.04, 0, 4.2]], "born_charges_e": [{"site": "Y1", "mean": 3.87, "tensor": [[3.81, 0.14, -0.11], [-0.03, 3.79, 0.07], [-0.07, 0.04, 4.01]]}, {"site": "Y2", "mean": 3.8, "tensor": [[3.85, 0.5, -0.1], [0.4, 3.79, 0.08], [-0.05, 0.11, 3.76]]}, {"site": "Y3", "mean": 3.91, "tensor": [[3.98, -0.46, 0.13], [-0.29, 4.07, -0.14], [0.05, -0.14, 3.68]]}, {"site": "Ta1", "mean": 6.84, "tensor": [[6.67, 0.47, -0.58], [0.4, 6.85, 0.17], [-1.24, 0.54, 7.0]]}, {"site": "Ta2", "mean": 6.88, "tensor": [[6.6, 0.58, 0.23], [0.89, 6.87, 0.13], [0.85, -0.21, 7.19]]}, {"site": "O1", "mean": -2.61, "tensor": [[-2.08, 0.19, -0.17], [0.07, -3.45, 0.6], [-0.09, 0.7, -2.31]]}, {"site": "O2", "mean": -2.63, "tensor": [[-1.97, 0.33, 0.05], [0.16, -3.9, 0.28], [0.04, 0.2, -2.02]]}, {"site": "O3", "mean": -2.86, "tensor": [[-1.97, 0.08, 0], [0.07, -1.71, -1.09], [0.01, -1.11, -4.92]]}, {"site": "O4", "mean": -2.61, "tensor": [[-3.74, -0.54, -0.13], [-0.54, -1.99, -0.01], [-0.28, -0.08, -2.09]]}, {"site": "O5", "mean": -2.61, "tensor": [[-3.72, -0.28, 0.37], [-0.25, -1.97, -0.09], [0.53, -0.04, -2.15]]}, {"site": "O6", "mean": -2.54, "tensor": [[-2.27, -0.23, 0.05], [-0.14, -2.75, 0.08], [0.1, 0.04, -2.59]]}, {"site": "O7", "mean": -2.58, "tensor": [[-2.52, -0.25, 0.08], [-0.08, -2.74, 0.06], [-0.03, 0.11, -2.48]]}], "infrared_active_frequencies_cm-1": [77, 84, 105, 128, 135, 141, 149, 169, 177, 198, 213, 229, 236, 250, 269, 284, 293, 302, 314, 335, 349, 360, 366, 378, 416, 462, 475, 504, 535, 561, 570, 633, 656], "permittivity_that_each_adds": [0.84, 1.35, 0.3, 0.88, 0.17, 1.19, 1.34, 1.04, 1.28, 0.71, 1.41, 1.07, 1.31, 0.93, 0.32, 1.49, 0.5, 0.72, 1.13, 1.12, 0.36, 0.22, 0.17, 0.54, 0.08, 0.35, 0.12, 0.02, 0.1, 0.09, 0.1, 0.08, 0.18], "other_optical_frequencies_cm-1": [116, 125, 129, 157, 167, 172, 191, 221, 236, 249, 264, 278, 294, 304, 344, 366, 381, 387, 399, 428, 448, 454, 482, 530, 550, 588, 656, 678, 770, 903], "highest_polar_longitudinal_frequency_cm-1": 764}, "structure": {"cell": {"a": 6.335, "b": 6.447, "c": 7.539, "alpha": 73.19, "beta": 89.79, "gamma": 82.39}, "sites": [["Y", "2i", 0.2633, 0.4634, 0.3838], ["Y", "2i", 0.2643, 0.4576, 0.8904], ["Y", "2i", 0.4555, 0.9927, 0.75], ["Ta", "1a", 0, 0, 0], ["Ta", "1b", 0, 0, 0.5], ["O", "2i", 0.0751, 0.6689, 0.1045], ["O", "2i", 0.079, 0.6768, 0.5542], ["O", "2i", 0.0863, 0.9599, 0.7607], ["O", "2i", 0.2906, 0.068, 0.0174], ["O", "2i", 0.2911, 0.0704, 0.4492], ["O", "2i", 0.443, 0.3474, 0.6647], ["O", "2i", 0.4602, 0.3612, 0.1595]], "relaxed_in": "r²SCAN", "starting_structure": "a guess, made by putting other elements into another crystal's structure, and relaxing or resizing it with learned potentials"}, "ground_state": {"method": "r²SCAN", "program": "dft", "energy_above_hull_meV_per_atom": 0, "magnetic_order": "none"}, "notes_on_the_results": {"notes": ["Of the 21.5 that the ions add to the mean permittivity, 1.49 comes from the vibration at 284 cm⁻¹ (kinetic energy 81% O and 11% Y). The lowest vibration that adds 0.1 or more is at 77 cm⁻¹ (45% Y, 40% Ta and 14% O), and adds 0.84. The polar vibrations' mean frequency, weighted by what each adds and taken over inverse squares, is 164 cm⁻¹.", "The lowest optical vibration's kinetic energy is 45% Y, 40% Ta and 14% O, and the highest one's 100% O.", "The structure's symmetry forbids piezoelectricity."]}, "run_times": {"this_property": ["r²SCAN DFPT Γ-point phonons, permittivity and Born charges with their ground state (22 atoms, 36 k-points, further k-points of its own for the field's response): 60 s on 16 vCPUs (AMD EPYC)."]}}